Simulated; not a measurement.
{"property": "core-level binding energies and their shifts (XPS)", "surface": "hydroxylated α-Al₂O₃(0001), with 15.3 bridging OH per nm²", "species": "Hf(MeCp)2Me(OMe) (methoxo(methyl)bis(methylcyclopentadienyl)hafnium), adsorbed whole. No atom of it is within bonding distance of the surface. It accepts 1 hydrogen bond.", "structure_from": "r²SCAN+rVV10 in our DFT code relaxed it, after a search with a learned potential. It's the lowest structure found in which the adsorbate stays whole, and its reactions, which may lead lower, weren't searched for. In that functional it lies at -1.04 eV from the clean slab and the free adsorbate.", "series": ["Core levels after adsorption of compounds of Hf on hydroxylated α-Al₂O₃(0001), with 15.3 bridging OH per nm², changing the ligands", "Core levels after adsorption of Hf(MeCp)2Me(OMe) on hydroxylated crystalline oxides, changing the oxide", "Core levels after adsorption of Hf(MeCp)2Me(OMe) on the metals, nitrides and oxides that meet in selective deposition, changing the surface"], "slab": "The slab was cut from the bulk crystal, with 4 Al–O₃–Al layers, of which the lowest is held. Each outer Al was replaced by three H. Its back is bare and relaxed. Here its cell has 49 Al, 85 O, 41 H, Hf and 14 C in all, on 1.37 nm², which makes 0.73 of the added species per nm².", "definition": "A binding energy is the energy that takes one electron out of that atom's core shell, with the other electrons relaxed and the nuclei held, as in the main line of an X-ray photoelectron spectrum (XPS). It counts from the clean face's vacuum level, with the substrate's own lines held where they are on the clean face, as spectra are aligned in practice. A measured spectrum counts from the sample's Fermi level, and so lies several eV lower, so it's the distances between the lines here, the substrate's included, that compare with one. A shift is this line less the other, so that a positive one is a higher binding energy. Its initial-state part is the change in the depth of the shell's Kohn–Sham level without a hole, and its final-state part is the rest, which is negative where the hole is better screened. Satellites, multiplets and vibrations are left out.", "method": "Plane-wave PAW DFT in VASP 6.6.1, in r²SCAN, HSE06 and PBEsol, all on that one structure, with a cutoff of 450 eV, real-space projectors, Gaussian smearing of 0.05 eV, the Γ point, and the Coulomb kernel cut off across the vacuum. The PAW files are Al_GW, O, H, Hf_sv_GW and C. Each energy is the difference of two self-consistent total energies, with and without the hole (ΔSCF). The hole is spherical and has no spin, and the rest of the core is frozen. The runs have no spin. The electron leaves the slab. Our own classical correction turns the thin slab, with a hole in every cell, into a thick solid with one hole. It treats the hole as a charge in a layered dielectric (after Komsa and Pasquarello, Phys. Rev. Lett. 110, 095505, 2013), whose permittivity is the slab's own answer to a field in r²SCAN. With a hole the bands' fillings are held, with few or no empty bands, so VASP's warnings of too few bands and of their order are expected. The energy is minimised until a step gains under 3 meV, or for at most 16 steps (twice, if those still gain over 30), in PBEsol from the ground state's orbitals, and then in each other functional from the last one's. That aims at the state which grows out of the ground state, though where the hole pulls an empty level down, electrons can drift into it. Charges are Bader's, from critic2, and count the hole's own. They're only a rough guide to a shift, since a hole makes its atom's basin swell, and the border between two atoms of one element moves easily. So a species' gain of Bader electrons overstates what the hole draws from the slab, most of all where its atom is bonded to the surface. A bond here is a distance within about 0.4 Å of the sum of two covalent radii.", "scale": "The calculation gives only differences, so each functional is made to match one measured line of each element, which no shift depends on: Hf 4f7/2 at 14.2 eV from the Fermi level in hafnium (as given by the X-Ray Data Booklet), with HSE06 made to match r²SCAN on HfCl4 gas instead; O 1s at 539.9 eV in H2O gas (as given by Ozaki et al., 2016); C 1s at 290.84 eV in CH4 gas (as given by Wang and Chong, 2025); Al 2p3/2 at 72.7 eV from the Fermi level in aluminium (as given by Preobrajenski et al., 2021), with HSE06 made to match r²SCAN on AlCl3 gas instead. ", "known_errors": "Our lab check was on OH, water and small molecules on oxides, half of them on TiO₂. r²SCAN missed 14 measured shifts between two lines of one element in one sample by 0.30 eV on average, or 11% of their mean size (HSE06 by 0.31 eV and PBEsol by 0.29 eV), and by 1.1 at most, and had the right sign in 14 of the 14 of 0.2 eV or more. It missed 4 distances between lines of unlike elements by 0.34 eV on average, or 0.16% (HSE06 by 0.26 eV and PBEsol by 0.53 eV), and by 0.5 at most. That met our own marks. It had no case like this one, with such a species on this sort of substrate, so these values' errors may be larger. A transition metal's own line in a compound is less sure: r²SCAN missed 6 measured shifts of Ti, Cr, Fe and Co between gases by 0.45 eV on average, or 18% (HSE06 by 0.30 eV). The scale of Hf and Al is set in a metallic crystal, and carries over to other materials less well. On such scales r²SCAN's binding energies of gases were off from measurements by -0.1 to +0.1 eV for Sn, -1.2 to -0.3 eV for Ti, -1.1 to -0.3 eV for Cr, +0.3 to +0.4 eV for Fe and +0.2 to +0.9 eV for Co (at most 0.3%), and no other element was tested. A distance between such a line and another element's has that error too, and shifts between like compounds should be surer. On the molecules by which we chose the PAW files, r²SCAN's shifts differed on average from those of all-electron PySCF, whose whole core relaxes, by 0.04 eV for Hf (2%; 3 molecules; 0.25 eV in the final-state part alone), 0.03 eV for O (2%; 8 molecules; 0.05 eV in the final-state part alone), 0.05 eV for C (1%; 10 molecules; 0.03 eV in the final-state part alone) and 0.15 eV for Al (6%; 6 molecules; 0.09 eV in the final-state part alone). In tests on a few insulators and semiconductors, a line moved by 0.03 eV on average and 0.16 at most with the holes twice as far apart, at the same coverage (21 holes, in PBEsol); by 0.03 eV on average and 0.10 at most with a thicker slab (9 holes, in PBEsol); by 0.01 eV on average and 0.08 at most with a finer k-mesh (15 holes, in PBEsol); by 0.03 eV on average and 0.13 at most with a cutoff of 600 eV and exact projectors (9 holes, in r²SCAN). Between our thin slabs of one compound, the distance of the substrate's own lines from each other varies by up to about 0.4 eV (0.7 in SrTiO₃). No shift of a surface species from a free molecule was checked against measurements, and such a one also has the error of the face's vacuum level. The lines are for this coverage, and include the field of the species in the other cells. In three PBEsol tests outside metals, a quarter of the coverage moved a line by 0.14 to 0.37 eV, or 14 to 27% of the species' change to the vacuum level. A line also depends on its structure: bonds 0.02 Å shorter moved one molecule's Hf 4f by 0.22 eV.", "substrate": {"about": "Its own lines are of a hole on one atom near the clean slab's middle, which is only 4 Å under its outermost atoms, moved by their initial-state shifts to the mean of that element's atoms there.", "binding_energy_eV": {"Al 2p3/2": {"r²SCAN": 77.52, "HSE06": 77.42, "PBEsol": 77.28}, "O 1s": {"r²SCAN": 534.24, "HSE06": 534.16, "PBEsol": 534.34}}, "standard_deviation_of_those_atoms'_levels_in_r²SCAN_eV": {"Al": 0.13, "O": 0.04}, "electronic_permittivity_in_the_slab's_middle_in_r²SCAN": 3.2, "change_of_the_vacuum_level_from_the_clean_face's_in_r²SCAN_eV": 0.13}, "lines": [{"line": "Hf 4f7/2", "atom": "Hf1", "which_is": "Hf in Hf(MeCp)2Me(OMe) (which has no bond to the surface), bonded to O and 11 C", "atoms_like_it_with_itself": 1, "bond_lengths_ang": {"O": [1.98], "C": "2.25 to 2.59"}, "height_over_the_clean_face's_outermost_heavy_atom_ang": 4.1, "binding_energy_eV": {"r²SCAN": 20.21, "HSE06": 20.06, "PBEsol": 19.97}, "shifts": [{"from": "free Hf(MeCp)2Me(OMe)'s Hf bonded to O and 11 C", "eV": {"r²SCAN": -0.62, "HSE06": -0.63, "PBEsol": -0.65}, "initial-state_part_in_r²SCAN_eV": 0.03, "final-state_part_in_r²SCAN_eV": -0.65}], "in_r²SCAN": {"bader_charge_without_and_with_the_hole_e": [2.2, 2.11], "species'_gain_of_bader_electrons_with_the_hole": 0.06, "correction_for_the_hole's_images_already_included_eV": 2.76}}, {"line": "O 1s", "atom": "O2", "which_is": "O in Hf(MeCp)2Me(OMe) (which has no bond to the surface), bonded to C and Hf", "atoms_like_it_with_itself": 1, "bond_lengths_ang": {"C": [1.41], "Hf": [1.98]}, "hydrogen_bonds": ["accepted from O, 2.13 Å from the H"], "height_over_the_clean_face's_outermost_heavy_atom_ang": 3.0, "binding_energy_eV": {"r²SCAN": 535.58, "HSE06": 535.49, "PBEsol": 535.72}, "shifts": [{"from": "the substrate's own line", "eV": {"r²SCAN": 1.34, "HSE06": 1.33, "PBEsol": 1.38}, "initial-state_part_in_r²SCAN_eV": 1.39, "final-state_part_in_r²SCAN_eV": -0.05}, {"from": "free Hf(MeCp)2Me(OMe)'s O bonded to C and Hf", "eV": {"r²SCAN": -0.87, "HSE06": -0.86, "PBEsol": -0.9}, "initial-state_part_in_r²SCAN_eV": -0.1, "final-state_part_in_r²SCAN_eV": -0.77}], "in_r²SCAN": {"bader_charge_without_and_with_the_hole_e": [-1.2, -0.7], "species'_gain_of_bader_electrons_with_the_hole": 0.07, "correction_for_the_hole's_images_already_included_eV": 2.69}}, {"line": "C 1s", "atom": "C3", "which_is": "C in Hf(MeCp)2Me(OMe) (which has no bond to the surface), bonded to H, 2 C and Hf", "atoms_like_it_with_itself": 8, "bond_lengths_ang": {"H": [1.08], "C": [1.41, 1.42], "Hf": [2.53]}, "height_over_the_clean_face's_outermost_heavy_atom_ang": 5.2, "binding_energy_eV": {"r²SCAN": 289.03, "HSE06": 289.11, "PBEsol": 289.09}, "shifts": [{"from": "free Hf(MeCp)2Me(OMe)'s C bonded to H, 2 C and Hf (the one at 289.61 eV in r²SCAN, 1.41, 1.42 and 2.54 Å from its heavy neighbours)", "eV": {"PBEsol": -0.62}, "initial-state_part_in_r²SCAN_eV": 0.07, "final-state_part_in_r²SCAN_eV": -0.65}], "in_r²SCAN": {"bader_charge_without_and_with_the_hole_e": [-0.15, -1.25], "species'_gain_of_bader_electrons_with_the_hole": 0.06, "range_of_the_like_atoms'_initial-state_shifts_from_this_one_eV": [-0.16, 0.16], "correction_for_the_hole's_images_already_included_eV": 2.78}}, {"line": "C 1s", "atom": "C4", "which_is": "C in Hf(MeCp)2Me(OMe) (which has no bond to the surface), bonded to 3 H and O", "atoms_like_it_with_itself": 1, "bond_lengths_ang": {"H": [1.1, 1.1, 1.1], "O": [1.41]}, "height_over_the_clean_face's_outermost_heavy_atom_ang": 2.9, "binding_energy_eV": {"r²SCAN": 290.6, "HSE06": 290.58, "PBEsol": 290.53}, "shifts": [{"from": "free Hf(MeCp)2Me(OMe)'s C bonded to 3 H and O", "eV": {"r²SCAN": -1.13, "HSE06": -1.13, "PBEsol": -1.17}, "initial-state_part_in_r²SCAN_eV": -0.24, "final-state_part_in_r²SCAN_eV": -0.89}], "in_r²SCAN": {"bader_charge_without_and_with_the_hole_e": [0.56, -0.56], "species'_gain_of_bader_electrons_with_the_hole": 0.06, "correction_for_the_hole's_images_already_included_eV": 2.67}}, {"line": "C 1s", "atom": "C5", "which_is": "C in Hf(MeCp)2Me(OMe) (which has no bond to the surface), bonded to 3 C and Hf", "atoms_like_it_with_itself": 2, "bond_lengths_ang": {"C": [1.41, 1.42, 1.49], "Hf": [2.54]}, "height_over_the_clean_face's_outermost_heavy_atom_ang": 3.8, "binding_energy_eV": {"r²SCAN": 289.15, "HSE06": 289.23, "PBEsol": 289.25}, "shifts": [{"from": "free Hf(MeCp)2Me(OMe)'s C bonded to 3 C and Hf", "eV": {"r²SCAN": -0.85, "HSE06": -0.86, "PBEsol": -0.87}, "initial-state_part_in_r²SCAN_eV": -0.16, "final-state_part_in_r²SCAN_eV": -0.69}], "in_r²SCAN": {"bader_charge_without_and_with_the_hole_e": [-0.02, -1.27], "species'_gain_of_bader_electrons_with_the_hole": 0.06, "range_of_the_like_atoms'_initial-state_shifts_from_this_one_eV": [0.0, 0.11], "correction_for_the_hole's_images_already_included_eV": 2.74}}, {"line": "C 1s", "atom": "C6", "which_is": "C in Hf(MeCp)2Me(OMe) (which has no bond to the surface), bonded to 3 H and Hf", "atoms_like_it_with_itself": 1, "bond_lengths_ang": {"H": [1.09, 1.1, 1.1], "Hf": [2.25]}, "height_over_the_clean_face's_outermost_heavy_atom_ang": 6.0, "binding_energy_eV": {"r²SCAN": 287.63, "HSE06": 287.66, "PBEsol": 287.73}, "shifts": [{"from": "free Hf(MeCp)2Me(OMe)'s C bonded to 3 H and Hf", "eV": {"r²SCAN": -0.55, "HSE06": -0.55}, "initial-state_part_in_r²SCAN_eV": 0.06, "final-state_part_in_r²SCAN_eV": -0.61}], "in_r²SCAN": {"bader_charge_without_and_with_the_hole_e": [-0.42, -1.2], "species'_gain_of_bader_electrons_with_the_hole": 0.06, "correction_for_the_hole's_images_already_included_eV": 2.89}}, {"line": "C 1s", "atom": "C7", "which_is": "C in Hf(MeCp)2Me(OMe) (which has no bond to the surface), bonded to 3 H and C", "atoms_like_it_with_itself": 2, "bond_lengths_ang": {"H": [1.09, 1.09, 1.1], "C": [1.49]}, "height_over_the_clean_face's_outermost_heavy_atom_ang": 3.4, "binding_energy_eV": {"r²SCAN": 289.49, "HSE06": 289.5, "PBEsol": 289.45}, "shifts": [{"from": "free Hf(MeCp)2Me(OMe)'s C bonded to 3 H and C", "eV": {"r²SCAN": -1.01, "HSE06": -1.0, "PBEsol": -1.04}, "initial-state_part_in_r²SCAN_eV": -0.25, "final-state_part_in_r²SCAN_eV": -0.76}], "in_r²SCAN": {"bader_charge_without_and_with_the_hole_e": [0.03, -1.12], "species'_gain_of_bader_electrons_with_the_hole": 0.05, "range_of_the_like_atoms'_initial-state_shifts_from_this_one_eV": [0.0, 0.22], "correction_for_the_hole's_images_already_included_eV": 2.7}}], "agreement_of_the_functionals": {"shifts_whose_sign_they_agree_on": 8, "shifts_whose_sign_they_disagree_on": 0, "their_mean_span": "0.04 eV, or 4% of the shifts' mean size"}, "clean_face's_top_atoms'_binding_energies_in_r²SCAN_eV": ["O bonded to H and 2 Al, 0.0 Å deep: 535.89", "O bonded to 4 Al, 2.2 Å deep: 534.48"], "structure": {"about": "In Å, with z along the outward normal. The atoms with lines are numbered, and the rest of the species and the slab's nearest atoms follow.", "cell_ang": [[12.576, 0.0, 0.0], [-6.288, 10.891, 0.0], [0.0, 0.0, 24.0]], "atoms": ["Hf1 0.00 0.00 0.00", "O2 -0.74 -1.43 -1.14", "C3 2.11 -0.95 1.03", "C4 -2.03 -1.99 -1.18", "C5 2.06 -1.46 -0.29", "C6 -0.71 -0.92 1.93", "C7 1.90 -2.88 -0.71", "C 2.19 -0.35 -1.16", "C 2.28 0.45 0.97", "C 2.34 0.82 -0.39", "H 2.18 -0.43 -2.24", "H 1.31 -3.45 0.01", "H 2.88 -3.38 -0.80", "H 1.40 -2.92 -1.68", "H 2.01 -1.54 1.94", "H 2.34 1.12 1.82", "H 2.46 1.83 -0.77", "C -1.74 1.39 -1.19", "C -2.26 1.27 0.11", "C -3.58 0.68 0.49", "C -1.35 1.93 0.99", "C -0.30 2.47 0.22", "C -0.52 2.11 -1.14", "H -2.17 0.94 -2.08", "H -4.29 1.48 0.73", "H -3.51 0.03 1.36", "H -3.99 0.10 -0.34", "H -1.45 2.01 2.06", "H 0.54 3.03 0.60", "H 0.10 2.37 -1.99", "H -1.80 -0.89 2.03", "H -0.41 -1.98 1.94", "H -0.29 -0.46 2.83", "H -2.46 -2.07 -0.17", "H -1.97 -3.01 -1.60", "H -2.71 -1.39 -1.80", "H 2.41 -0.91 -4.18", "H -2.10 0.65 -4.15", "H -3.19 -2.91 -3.32", "H -0.72 -1.73 -3.25", "H 2.87 1.39 -3.28", "H 0.30 0.20 -3.29", "O 1.64 -1.51 -4.15", "H 1.31 -4.47 -3.32", "H -1.71 2.99 -3.27", "O -2.86 0.04 -4.13", "O 0.74 3.15 -4.12", "H -4.11 1.80 -3.30", "O 2.68 1.15 -4.19", "H 3.72 -3.26 -3.27", "O -1.83 2.72 -4.18", "O -3.59 -2.62 -4.14", "O 0.90 -4.17 -4.14", "H -1.21 -4.01 -4.10", "O 0.00 0.50 -4.15", "H 1.49 3.77 -4.10", "H -0.53 4.89 -3.30", "O -0.91 -1.95 -4.17", "O -1.97 -4.63 -4.12", "H 4.85 -1.33 -3.30"]}, "run_times": ["the ground state of a slab in VASP, in PBEsol and then r²SCAN and then HSE06, with its answer to a field (190 atoms): 3,293 s on 16 vCPUs (AMD EPYC).", "a core hole of a slab in VASP, in PBEsol and then r²SCAN and then HSE06, 7 runs (190 atoms): 1,149 to 2,370 s each on 16 vCPUs (AMD EPYC, Intel Xeon)."]}